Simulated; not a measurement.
{"formula": "AsP3", "space_group": "Cm", "property": "piezoelectric response", "method": {"name": "r²SCAN+rVV10, from the Berry phases and stresses of strained cells, the Born charges and the vibrations at Γ, at 0 K, with the response to a field in r²SCAN", "program": "dft", "known_error": "In our tests of r²SCAN on three crystals like wurtzite, d₃₃ was 2 to 20% from the measured one, and a soft crystal's coefficients, or those whose electrons' and atoms' parts largely cancel, can be much further off."}, "notes": ["The coefficients are the independent ones of one domain, in Voigt's notation, with x along a and y in the plane of a and b. e is for a held strain, and d for a free crystal. Both change sign in the inverted crystal."], "caution": "Some of these results are doubtful; see the notes after them.", "structure": {"cell": {"a": 10.798, "b": 3.388, "c": 4.524, "beta": 91.86}, "sites": [["As", "2a", 0, 0, 0], ["P", "2a", 0.209, 0, 0.1915], ["P", "2a", 0.5108, 0, 0.6492], ["P", "2a", 0.708, 0, 0.5155]], "relaxed_in": "r²SCAN+rVV10", "starting_structure": "a calculated one from the Alexandria database"}, "values": {"largest_longitudinal_e_C_per_m2": null, "largest_longitudinal_d_pC_per_N": null, "largest_shear_d_pC_per_N": null, "size_of_hydrostatic_d_pC_per_N": null, "largest_longitudinal_g_mV_m_per_N": null, "largest_thickness_coupling_k2_percent": null, "largest_shear_thickness_coupling_k2_percent": null, "largest_clamped_film_e31f_C_per_m2": null, "largest_harvesting_figure_GPa": null, "e_C_per_m2": null, "d_pC_per_N": null}, "ground_state": {"method": "r²SCAN+rVV10", "program": "dft", "energy_above_hull_meV_per_atom": 29, "magnetic_order": "none"}, "notes_on_the_results": {"notes": ["Those differ slightly, which adds to the error of any difference between the runs, and can by itself fail a check.", "The numbers that follow are only as calculated, and are too unsure to count as results. In r²SCAN+rVV10 the least direct gap is only 0.10 eV, under our limit of 0.3 eV, below which the response to a field may not be converged.", "Piezoelectric stress coefficients, with x along a and y in the plane of a and b: e₁₁ = 0.09, e₁₂ = 0.04, e₁₃ = 0.09, e₁₅ = 0.08, e₂₄ = −0.06, e₂₆ = 0.06, e₃₁ = 0.18, e₃₂ = −0.29, e₃₃ = −0.53 and e₃₅ = 0.14 C/m².", "Elastic constants, with the atoms free and no field: C₁₁ = 46.3, C₁₂ = 8.1, C₁₃ = 0.2, C₂₂ = 182, C₂₃ = 40.9, C₃₃ = 54.6, C₄₄ = 56.8, C₅₅ = 5.3, C₆₆ = 14.8, C₁₅ = −0.3, C₂₅ = −1.6, C₃₅ = 2.0 and C₄₆ = −4.4 GPa.", "The longitudinal e is largest in size along (x, y, z) = (−0.16, 0.00, 0.99), at −0.56 C/m². Of that, −0.29 comes from the electrons with the atoms held, and −0.27 from the atoms' shifts, to which the vibration at 121 cm⁻¹ (70% P and 30% As, by kinetic energy) gives −0.14.", "A plate's most nearly longitudinal thickness vibration has a coupling k² of up to 3.0%, with the plate's normal along (x, y, z) = (−0.45, 0.00, 0.89). Along it, the static permittivity with the cell held is 21.7, and the stiffness against stretching is 38 GPa. A shear thickness vibration's k² is up to 3.2%, with the normal along (x, y, z) = (0.24, 0.00, 0.97). Its motion is along (x, y, z) = (1.00, 0.00, −0.06), with an e of 0.22 C/m² in size and a stiffness at zero field of 7.4 GPa. The static permittivity along that normal is 22.3.", "In a film that its substrate holds in the plane, the transverse coefficient e₃₁,f, which is the charge on its faces for a stretch in the plane, is up to 0.40 C/m² in size, with the film's normal along (x, y, z) = (0.00, 0.66, 0.75). With that normal, e₃₁,f is −0.40 C/m² for a stretch along (x, y, z) = (0.21, 0.74, −0.64), against +0.15 for one across that. Of the −0.40, −0.24 comes from the electrons with the atoms held, and −0.16 from the atoms' shifts, to which the vibration at 121 cm⁻¹ (70% P and 30% As, by kinetic energy) gives −0.10. The harvesting figure e₃₁,f²/ε is up to 0.95 GPa, with the normal along (x, y, z) = (0.04, 0.67, 0.74), where the film's relative permittivity is 19.2.", "In size, the largest longitudinal d is 17.5 pC/N, along (x, y, z) = (−0.33, 0.00, 0.94). The largest voltage coefficient g of a plate with electrodes on its faces, which is d over the free crystal's permittivity, both along its normal, is 118 mV m/N, along (x, y, z) = (0.86, 0.00, 0.52). The largest shear coefficient of any cut is 36.8 pC/N in size, with the field along (x, y, z) = (0.24, 0.00, 0.97), and the shear in a plane that contains the field. The hydrostatic coefficient, which is the polarisation that an equal pressure on all sides gives, is 7.4 pC/N in size.", "A run warned that its k-mesh is coarse for the Berry phase, since the states at two neighbouring points overlap by only 0.77. So e and the figures that follow from it may be off, by an amount that we haven't tested.", "The remaining notes are on the crystal's structure and ground state.", "In r²SCAN+rVV10, a gap as narrow as this crystal's is often half the real one, or less."]}, "run_times": {"this_property": ["r²SCAN+rVV10 finite-difference Γ-point phonons with their ground state (4 atoms, 480 k-points): 63 s on 16 vCPUs (Intel Xeon).", "r²SCAN DFPT permittivity and Born charges with their ground state (4 atoms, 480 k-points, 2,205-point k-mesh for the density and further k-points of its own for the field's response): 51 s on 16 vCPUs (Intel Xeon).", "r²SCAN+rVV10 single point with Berry-phase polarisation, 5 runs (4 atoms, 1,690 k-points): 12 to 29 s each on 16 vCPUs (Intel Xeon), summing to 91 s.", "r²SCAN+rVV10 single point with Berry-phase polarisation, 4 runs (4 atoms, 1,690 k-points): 21 to 64 s each on 16 vCPUs (Intel Xeon), summing to 2.8 min.", "Together these used 1.7 vCPU-hours."]}}